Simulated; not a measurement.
{"formula": "GdAl2Si2", "space_group": "P-3m1", "property": "magnetic ground state among collinear orders", "method": {"name": "r²SCAN", "program": "dft", "known_error": "On compounds whose moments are Gd's in our tests, it told rightly whether a magnet has a net moment or is an antiferromagnet in 74 of 88, and gave a net moment to 14 of the 68 antiferromagnets."}, "notes": ["The moments are spins alone, and a site's is that within a sphere whose radius is about 0.4 of its atom's shortest bond.", "The polarisation is averaged over about 0.1 eV.", "r²SCAN can choose the wrong magnetic order in a metal."], "caution": "Some of these results are doubtful; see the notes after them.", "structure": {"cell": {"a": 4.185, "c": 6.677}, "sites": [["Gd", "1a", 0, 0, 0], ["Al", "2d", "1/3", "2/3", 0.359], ["Si", "2d", "1/3", "2/3", 0.7371]], "relaxed_in": "r²SCAN", "starting_structure": "a measured one from the Crystallography Open Database"}, "values": {"magnetic_order": "ferromagnetic", "kind_of_order_is_decided_in_this_method": false, "net_moment_μB_per_formula_unit": 7.22, "magnetisation_T": 0.83, "site_moments_μB": {"Gd": 7.1}, "spin_polarisation_at_fermi_level_percent": 18, "list_of_orders": [{"order": "spins opposed in 2/3 of the Gd–Gd pairs at 4.19 Å, all at 6.68 Å and 1/3 at 7.25 Å", "energy_meV_per_magnetic_atom": -0.5}, {"order": "parallel spins", "energy_meV_per_magnetic_atom": 0}, {"order": "spins opposed in 2/3 of the Gd–Gd pairs at 4.19 Å, none at 6.68 Å and 1/3 at 7.25 Å", "energy_meV_per_magnetic_atom": 0.4}, {"order": "spins opposed in 2/3 of the Gd–Gd pairs at 4.19 Å, all at 6.68 Å and 2/3 at 7.25 Å", "energy_meV_per_magnetic_atom": 1.2}]}, "ground_state": {"method": "r²SCAN", "program": "dft", "energy_above_hull_meV_per_atom": 0}, "notes_on_the_results": {"notes": ["By their coarse meshes of k-points, the list's energies can be several meV off.", "The magnetic order is undecided, since the lowest states are too close to rank with confidence. One of them has opposed spins and no net moment, and the values are for another.", "This is the lowest state found from six collinear starts. The list's distances and energies, per Gd, are from rougher runs with fewer k-points, on the structure relaxed from parallel spins. With the full k-points, and relaxed only where that promised a gain, the best other state lies 1.1 meV per Gd higher. The list leaves out further states, from +2.3 up."]}}